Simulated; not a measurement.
{"film": "Mo3Si", "face": "Mo₃Si(110)", "precursor": "Mo((CH3)3CN)2(N(CH3)2)2", "co_reactants": ["SiH4"], "about": "A calculated cycle of thermal atomic layer deposition (ALD), in growth on one face of the film itself, so it says nothing of nucleation on another material. Its values are calculated, and use a measurement only where they say so. The precursor and the process may never have been tried, and volatility wasn't calculated. * marks an adsorbed species, (g) a gas and (s) a solid. Formulas show which atoms are joined, and no multiple bonds.", "caveat": "In rev-vdW-DF2's tests of this slab with Cl, CO and an adatom, a finer k-mesh than the energies' moved an energy of adsorption by up to 0.008 eV (0.5%), a wider cell (where the site was the same) by 0.005 eV (0.3%), and more held layers by 0.05 eV (3.1%), where the percentages are of those energies' mean size.", "series": ["Thermal ALD on Mo₃Si(110) with SiH4, in which the metal's precursor changes", "Thermal ALD on Mo₃Si(110) from Mo((CH3)3CN)2(N(CH3)2)2, in which the co-reactant changes", "Thermal ALD from Mo((CH3)3CN)2(N(CH3)2)2 and SiH4, in which the film or its face changes"], "conditions": "Mo((CH3)3CN)2(N(CH3)2)2 at 10 Pa for 2 s, then SiH4 at 100 Pa for 10 s, each followed by 5 s in vacuum.", "method": {"slab": "The slab was cut from the crystal at rev-vdW-DF2's lattice (a = 4.891 Å), and is 6.7 Å thick, with its lowest 44% of atoms held and Si outermost. In rev-vdW-DF2 it had the lowest surface energy of 15 endings of 5 low-index faces that aren't polar, each in its smallest cell, at chemical potentials midway between those of the film's equilibria with its two neighbouring solids.", "dft": "Plane-wave PAW DFT in our DFT code. Each adsorbed fragment and each step was calculated alone on a slab about 11 to 14 Å wide. Learned potentials proposed poses and paths, and rev-vdW-DF2 gave the structures and the adsorbates' harmonic vibrations. r²SCAN+rVV10, optB88-vdW and RPBE are single points on those. optB88-vdW is close kin to rev-vdW-DF2, so their agreement shows little. RPBE has no dispersion, and can leave a molecule unbound on those structures, which acts as a false barrier to its landing, so its kinetics means little for bulky precursors.", "network": "The steps were listed by rule: the loss of each ligand, the scissions of small fragments, chosen transfers of H and of ligands, and the ways to volatile products. A step outside that list may be faster. A metal complex or silane that any of our cycles doses is taken only in the pose in which it lands, even where a step makes it on the face. Some have a form that is lower by 0.2 to about 2 eV, so such a step can be far too slow. A larger ligand breaks down only by the one or two routes that a rough search with the learned potential PET-MAD found easiest, and takes H in one order. That choice matters: for one Ru precursor, adding other cycles' carbon fragments cut the growth 7 to 600 times, and the precursor's own deposition thousands of times.", "rates": "Harmonic transition-state theory, on the adsorbates' own modes less a saddle's lowest, with those under 50 cm⁻¹ raised to that, and ideal gases with their full entropy. There's no tunnelling, and equivalent paths count once. Diffusion and a molecule's landing in its adsorbed state are assumed to have no barrier. An atom joins or leaves a solid, with no barrier, as a bare adatom. On a flat face a lone one usually lies well above the solid, so the last ligand may leave more easily at a real step or island. A metal atom can also do so with one of the face's O, as at a kink, and in a further run with one halogen. Either can give etching, which may or may not be real. Where DFT's layers of a compound film's own elements, or of Al or Zn, gather into islands, atoms also pass straight between those and the solids, which can speed etching as well as growth, though a step's values are a lone adatom's. Other atoms first have to leave theirs.", "simulation": "Our own mean-field rate equations, with 15 sites a nm² and nothing fitted to measurements, ran from the clean face for up to 100 cycles. Residues can go on building up for thousands, so even a growth that isn't marked as still changing may later fall, or stop. By-products never return, one with a metal, Si or B but no C or H leaves no faster than its vapour pressure in that functional allows (where it isn't also a reactant, and the calculated solids and 100 Pa of O2 can make it up; RPBE's is often many powers of ten above the others', and can give false etching), and the face keeps its structure. In a cycle, residues stay on top and block the face, and a solid that their chemical potentials favour is only noted. The precursor was also run by itself, on the steps that all its cycles on this face share, and once more with its metal's carbides, nitrides, oxides and phosphides free to grow and one atomic layer of the film within reach. Any carbon of its own can also become graphite, with no barrier, in a third such run, and in no other. In those three its own O, and its N except on a nitride, are crowded as its other fragments are. No other solid has a surface of its own, so the model can miss the growth of an oxide that ends a real window. The cycles ended sooner only where they repeated exactly, or were very slow to integrate. Any others are marked as still changing if their deposit varied by over 5% plus 0.005 atoms a nm² in the last 30, unless they swing. A swing's mean can depend on the time steps. The metal and each calculated compound of the film's two elements can grow, with no barrier to nucleation or to mixing, though a bare metal atom reaches a compound only through its pure solid, and one atomic layer of the earlier film can react in each cycle, or in the whole of a reactant's run by itself. Many windows rest on that depth. Si or B that nothing takes up stays adsorbed, so its dose limits itself by assumption. Bare foreign adatoms that are under 1e-20 a site name no solid, unless the face also holds islands of them, or bare carbon chains.", "crowding": "A fragment's binding weakens as in DFT's layers of it, or of one with the same two or more atoms other than H, and steeply beyond the densest, which a small cell can make too sharp for a large ligand. Any other, and NH3, is raised by the layer's spreading pressure times its van der Waals footprint, and if it's volatile by at most its binding. Any attraction in DFT's layers is left out, unless single atoms gather into islands. A gas with a calculated vapour pressure counts as volatile above 1e-4 Pa, a sharp switch that can itself start or stop the growth. Only this cycle's own layers lend their curves, so another cycle on this face may crowd the same fragment differently. A molecule that may lie on top of the layer takes almost no room, so one that evaporates slowly can pile up past a layer. A metal complex's saddle is raised as its reactants are, and any other by the mean of its two sides. There are no hydrogen bonds between unlike species, so NH3 and H2O are hindered too much. In 5678 of our rev-vdW-DF2 calculations of a fragment or a saddle in a layer of another, made after this rule was chosen, the mean rise was 0.52 eV, and 0.80 eV by this rule, whose mean error was 0.50 eV (77% of the rises' mean size). 40% of those layers were of O, CO, Cl or F, and 75% on pure metals. A full layer can jam, since a step's products need their whole size in it, which can give a false lack of growth. Growth can be very sensitive to those sizes: making one residue 7% smaller cut one cycle's a hundredfold, and giving fragments that differ only in H their own sizes, in place of one, moved some onsets by over 200 K, in several functionals alike. The model also assumes that H crowds only H, that bare metal atoms crowd only each other, that a co-reactant's own O, N, halogen, Si, B, Al or Zn species crowd only each other (but for O beside a halide or oxide precursor), and that all the rest crowd each other. In DFT's layers those groups do crowd each other. The assumption stands in for a real layer's defects and for reactions on top of it, so the groups' amounts can add up to more than a real face holds. One further run has a single group. Where a layer was calculated in two cells, and its lone fragment binds more strongly in the wider one than in the narrower, that gain is left out, as is any smaller repulsion."}, "checks_against_measurements": ["This model missed our pass mark against published processes (70% of each outcome right, and temperatures within 50 K, better than guessing their median and 75% in order). So did an earlier version, whose cases guided its changes. It ran at its own doses, on flat faces, and is fitted to no case, but wasn't built blind to any. Growth counted, self-limited or not, at any temperature that the paper tried, unless one foreign solid stayed favoured. The figures are rev-vdW-DF2's. Its new cases are too few for a pass. Of 6 processes that grew the metal, it grew it in 3, but all of those are just old cases with one more dose. In 6 that grew an oxide or a nitride, it grew no metal, but nothing else either. For 7 precursors, its temperatures of decomposition were a mean 219 K from the published ones (42% of the absolute temperature; +162 K with its sign), or 120 K (23%; +40 K) if their carbon can become graphite, against 85 K for guessing their median. Many of the published ones are only upper bounds, and one is disputed. On the old cases, which are no test of the changes, it grew the metal in 19 of the 24 that did (RPBE in 4, and rev-vdW-DF2 in 2 if every adsorbate crowds every other), and wrongly in 3 of the 11 that didn't. It was off by 78 K (16%; +58 K) in 18 lowest reported temperatures of growth, against 47 K for guessing, and by 267 K (50%; +255 K) in 8 of decomposition, or 126 K (24%; +37 K) with graphite, against 86 K. Temperatures outside 50 to 650 °C count as those ends, and without graphite 9 of the 15 precursors didn't decompose below 650 °C. Most of the processes that grew the metal burn the ligands of Ru, Rh or Ir, and none confirms the model's growth from a chloride, or of a silicide or an aluminide.", "Against the tabulated enthalpies of 26 whole reactions of 12 precursors (halides, carbonyls and RuO₄), for each molecule of precursor, the mean absolute error was 1.57 eV (47% of the mean size) in rev-vdW-DF2, 1.59 (47%) in r²SCAN+rVV10, 1.94 (57%) in optB88-vdW and 1.76 (52%) in RPBE. Every one was too far uphill in every method, so the methods' spread doesn't show this error. VASP repeated three of them in all but RPBE, and was a further 0.05 to 0.36 eV uphill (2% to 13% of the error). In rev-vdW-DF2, 93 differences between them of over 0.3 eV (5.1 on average) were 15% off, and 95% had the right sign. So rev-vdW-DF2 missed our pass mark (0.5 eV and 15%). For 3 that burn two precursors' ligands, the mean absolute error was 5.53 eV (8.9% of the mean size) in rev-vdW-DF2, 4.46 (7.1%) in r²SCAN+rVV10, 5.67 (9.1%) in optB88-vdW and 4.88 (7.8%) in RPBE. So rev-vdW-DF2 missed our pass mark (the same).", "Against 15 barriers of small molecules on Ru, Rh, Ir and NiAl, derived from measurements (three are those of functionals that match molecular beams, one of them RPBE), the mean absolute error was 0.41 eV (46% of the mean size) in rev-vdW-DF2, 0.50 (55%) in r²SCAN+rVV10, 0.35 (39%) in optB88-vdW and 0.16 (18%) in RPBE. On average rev-vdW-DF2 put the 7 from the gas 0.56 eV (77%) too low, the 5 splittings on the surface 0.29 eV (31%) too low and the 3 recombinations 0.28 eV (22%) too high. In rev-vdW-DF2, 29 differences between them of over 0.2 eV (0.87 on average) were 58% off, and 86% had the right sign. So rev-vdW-DF2 missed our pass mark (0.2 eV and 25%, with differences under 50% off and 85% right in sign). RPBE met it. Trends between faces are barely tested. No measured case had a halogen, a precursor or a large ligand, or was on Mo or a silicide.", "Against 9 binding energies of H, O and small molecules on Ru, Rh and Ir, derived from measurements, the mean absolute error was 0.33 eV (29% of the mean size) in rev-vdW-DF2, 0.49 (43%) in r²SCAN+rVV10, 0.33 (29%) in optB88-vdW and 0.29 (25%) in RPBE. In rev-vdW-DF2, all of them were too strong. RPBE's error is mostly that of NH₃ and two alkanes, which it binds too weakly or not at all. In rev-vdW-DF2, 7 differences between them of over 0.2 eV (0.61 on average) were 25% off, and 100% had the right sign. So rev-vdW-DF2 missed our pass mark (0.2 eV and 25%, with differences under 50% off and 85% right in sign). Trends between faces are barely tested. No measured case had a halogen, a precursor or a large ligand, or was on Mo or a compound."], "this_network": {"fragments": 81, "steps": {"with a saddle": 124}, "layers": 17}, "how_steps_are_given": "Each functional's list is the reaction energy and the barrier (electronic, in eV), and log10 of the rate constant per second at 200, 300 and 400 °C. All are for the bare face, and count from reactants that lie apart, so crowding changes them. A rate is the constant times each reactant's coverage, and a landing's is for one site at its dose's pressure. The bonds and the prefactor are rev-vdW-DF2's, and the prefactor goes with the electronic barrier at 300 °C. The lists of fastest steps rank only scissions, chosen transfers and desorption, and not additions or most other reverse steps, which may be faster.", "cycle": {"simulation": "rev-vdW-DF2's at 250 °C", "outcome": "unlimited growth, off the film's composition, with solid Si3N4 favoured", "its last cycle's balance for each Mo atom, to two figures, without traces but with side reactions, which an endless supply of gas can make huge": "Mo((CH3)3CN)2(N(CH3)2)2(g) + 2 SiH4(g) → MoSi2(s) + 2 CH3C(CH2)CH3(g) + 1.8 CH3NCH2(g) + 0.35 HCN(g) + 6.2 H2(g) + 0.89 N2(g)", "route": "One closed route along that cycle's net flows, for one unit of MoSi2. Others run beside it, so its net reaction needn't be the balance.", "net": {"reaction": "Mo((CH3)3CN)2(N(CH3)2)2(g) + 2 SiH4(g) → MoSi2(s) + 2 CH3C(CH2)CH3(g) + 2 CH3NCH2(g) + 6 H2(g) + N2(g)", "electronic energy, and free energy at 200, 300 and 400 °C with each gas at 1 bar, in eV": {"rev-vdW-DF2": [2.15, -3.83, -4.9, -5.98], "r²SCAN+rVV10": [2.53, -3.46, -4.52, -5.6], "optB88-vdW": [2.68, -3.31, -4.37, -5.45], "RPBE": [1.22, -4.77, -5.84, -6.92]}, "agreement": "The functionals agree on the sign at 300 °C, where they differ by up to 1.47 eV, or 30% of its mean size.", "by_other_methods": {"about": "Enthalpy at 298 K, partly from measurement. The gases and the solid's free atoms are in each method, in Gaussians, with rev-vdW-DF2's vibrations. The atoms condense by their elements' measured enthalpies of sublimation (CRC Handbook, 2000), and a compound forms from its elements in rev-vdW-DF2. It has no spin–orbit coupling, whose lowering of a heavy atom would put deposition further downhill. No rate or simulation uses it. Against the tabulated enthalpies of 12 reductions of gaseous halides and oxides by H₂, the mean absolute error was 0.46 eV (20% of the mean size) in ωB97M-V, 0.55 (23%) in ωB97M(2) and 0.35 (15%) in CCSD(T). So ωB97M-V missed our pass mark (0.5 eV and 15%). On the 26 reactions by which the slabs' methods were checked, the mean absolute error was 0.72 eV (21% of the mean size) in ωB97M-V, 0.85 (25%) in ωB97M(2) and 0.32 (9.4%) in CCSD(T). On the 3 that burn ligands, the mean absolute error was 1.68 eV (2.7% of the mean size) in ωB97M-V, 1.68 (2.7%) in ωB97M(2) and 0.32 (2.1%) in CCSD(T) (on the 1 that gave a value). No scored case had Rh or Ir.", "enthalpy_at_25_°C_eV": {"ωB97M-V": -0.05, "ωB97M(2)": 0.81}}}, "doses": [{"dose": "Mo((CH3)3CN)2(N(CH3)2)2", "sum": "Mo((CH3)3CN)2(N(CH3)2)2(g) + 2 Si* → MoSi2(s) + 2 CH3C(CH2)CH3(g) + 2 CH3NCH2(g) + 2 H2(g) + 2 N*", "steps": [{"step": "Mo((CH3)3CN)2(N(CH3)2)2(g) → Mo((CH3)3CN)2(N(CH3)2)2*", "rev-vdW-DF2": [-3.22, 0.0, 3.7, 3.6, 3.6], "r²SCAN+rVV10": [-3.54, 0.0, 3.7, 3.6, 3.6], "optB88-vdW": [-3.31, 0.0, 3.7, 3.6, 3.6], "RPBE": [0.46, 0.46, -12.9, -11.8, -11.1]}, {"step": "Mo((CH3)3CN)2(N(CH3)2)2* → Mo((CH3)3CN)2(N(CH3)2)* + N(CH3)2*", "rev-vdW-DF2": [-0.65, 4.1, 5.8, 6.9], "r²SCAN+rVV10": [-0.68, 1.03, 2.2, 4.1, 5.5], "optB88-vdW": [-0.58, 0.79, 4.8, 6.3, 7.3], "RPBE": [-1.28, 0.41, 8.8, 9.6, 10.1], "log10_prefactor": 13.2}, {"step": "Mo((CH3)3CN)2(N(CH3)2)* → Mo((CH3)3CN)2* + N(CH3)2*", "rev-vdW-DF2": [-0.57, 0.49, 7.8, 8.6, 9.2], "r²SCAN+rVV10": [-0.5, 0.5, 7.6, 8.5, 9.1], "optB88-vdW": [-0.53, 0.55, 7.1, 8.1, 8.8], "RPBE": [-0.55, 0.84, 4.0, 5.5, 6.6], "log10_prefactor": 12.9}, {"step": "Mo((CH3)3CN)2* → Mo(CH3C(CH2)(CH3)N)((CH3)3CN)* + H*", "rev-vdW-DF2": [0.49, 0.99, 3.2, 4.8, 6.0], "r²SCAN+rVV10": [0.48, 1.06, 2.5, 4.2, 5.5], "optB88-vdW": [0.67, 1.11, 2.0, 3.8, 5.1], "RPBE": [0.77, 1.13, 1.8, 3.6, 4.9], "log10_prefactor": 13.6}, {"step": "Mo(CH3C(CH2)(CH3)N)((CH3)3CN)* → Mo((CH3)3CN)* + CH3C(CH2)(CH3)N*", "rev-vdW-DF2": [0.03, 0.96, 3.1, 4.9, 6.2], "r²SCAN+rVV10": [0.0, 1.02, 2.4, 4.3, 5.7], "optB88-vdW": [0.05, 0.92, 3.5, 5.3, 6.5], "RPBE": [0.24, 0.92, 3.5, 5.3, 6.5], "log10_prefactor": 13.3}, {"step": "Mo((CH3)3CN)* → Mo(CH3C(CH2)(CH3)N)* + H*", "rev-vdW-DF2": [0.54, 0.83, 5.3, 6.7, 7.6], "r²SCAN+rVV10": [0.55, 0.92, 4.4, 5.9, 6.9], "optB88-vdW": [0.66, 0.88, 4.8, 6.2, 7.2], "RPBE": [0.84, 4.2, 5.6, 6.6], "log10_prefactor": 13.9}, {"step": "Mo(CH3C(CH2)(CH3)N)* → Mo* + CH3C(CH2)(CH3)N*", "rev-vdW-DF2": [0.16, 0.8, 4.2, 5.8, 6.9], "r²SCAN+rVV10": [0.3, 0.94, 2.7, 4.5, 5.8], "optB88-vdW": [0.12, 0.72, 5.0, 6.4, 7.4], "RPBE": [0.05, 0.74, 4.9, 6.3, 7.3], "log10_prefactor": 12.8}, {"step": "CH3C(CH2)(CH3)N* → CH3C(CH2)CH3* + N*", "times": "2", "rev-vdW-DF2": [1.01, 1.09, 2.9, 4.9, 6.3], "r²SCAN+rVV10": [1.1, 1.17, 2.0, 4.2, 5.7], "optB88-vdW": [0.9, 1.02, 3.6, 5.5, 6.8], "RPBE": [0.75, 0.87, 5.3, 6.9, 8.0], "log10_prefactor": 14.5}, {"step": "CH3C(CH2)CH3* → CH3C(CH2)CH3(g)", "times": "2", "rev-vdW-DF2": [0.59, 0.59, 10.5, 11.4, 12.1], "r²SCAN+rVV10": [0.65, 0.65, 9.9, 10.9, 11.6], "optB88-vdW": [0.66, 0.66, 9.9, 10.9, 11.6], "RPBE": [-0.22, 0.0, 13.0, 13.1, 13.1], "log10_prefactor": 16.7}, {"step": "N(CH3)2* → CH3NCH2* + H*", "times": "2", "rev-vdW-DF2": [0.37, 0.94, 4.1, 5.6, 6.6], "r²SCAN+rVV10": [0.41, 1.01, 3.3, 5.0, 6.1], "optB88-vdW": [0.44, 1.02, 3.2, 4.9, 6.1], "RPBE": [0.55, 1.06, 2.8, 4.6, 5.8], "log10_prefactor": 13.9}, {"step": "CH3NCH2* → CH3NCH2(g)", "times": "2", "rev-vdW-DF2": [1.68, 1.68, 1.1, 4.0, 6.1], "r²SCAN+rVV10": [1.74, 1.74, 0.4, 3.5, 5.6], "optB88-vdW": [1.66, 1.66, 1.2, 4.1, 6.2], "RPBE": [0.68, 0.68, 11.7, 12.8, 13.1], "log10_prefactor": 18.8}, {"step": "2 H* → H2*", "times": "2", "rev-vdW-DF2": [-0.2, 0.04, 13.0, 13.1, 13.1], "r²SCAN+rVV10": [-0.16, 0.1, 13.0, 13.1, 13.1], "optB88-vdW": [-0.27, 0.0, 13.0, 13.1, 13.1], "RPBE": [-0.3, 0.0, 13.0, 13.1, 13.1], "log10_prefactor": 13.4}, {"step": "H2* → H2(g)", "times": "2", "rev-vdW-DF2": [0.38, 0.38, 11.6, 12.2, 12.5], "r²SCAN+rVV10": [0.45, 0.45, 10.9, 11.5, 12.0], "optB88-vdW": [0.32, 0.32, 12.2, 12.6, 12.9], "RPBE": [0.16, 0.16, 13.0, 13.1, 13.1], "log10_prefactor": 15.5}, {"step": "Mo* → Mo(s)", "reaction_energy_eV": {"rev-vdW-DF2": -1.19, "r²SCAN+rVV10": -1.27, "optB88-vdW": -1.19, "RPBE": -1.09}}, {"step": "1/2 Mo(s) + Si* → 1/2 MoSi2(s)", "times": "2", "reaction_energy_eV": {"rev-vdW-DF2": -0.33, "r²SCAN+rVV10": -0.4, "optB88-vdW": -0.3, "RPBE": -0.4}}]}, {"dose": "SiH4", "sum": "2 SiH4(g) + 2 N* → 4 H2(g) + N2(g) + 2 Si*", "steps": [{"step": "SiH4(g) → SiH4*", "times": "2", "rev-vdW-DF2": [-1.39, 0.0, 5.2, 5.1, 5.1], "r²SCAN+rVV10": [-1.52, 0.0, 5.2, 5.1, 5.1], "optB88-vdW": [-1.25, 0.0, 5.2, 5.1, 5.1], "RPBE": [-0.84, 0.0, 5.2, 5.1, 5.1]}, {"step": "SiH4* → SiH3* + H*", "times": "2", "rev-vdW-DF2": [0.13, 0.2, 11.7, 12.0, 12.2], "r²SCAN+rVV10": [0.06, 0.23, 11.3, 11.7, 12.0], "optB88-vdW": [0.25, 0.25, 10.9, 11.4, 11.7], "RPBE": [0.23, 0.23, 11.1, 11.5, 11.9], "log10_prefactor": 13.8}, {"step": "SiH3* → SiH2* + H*", "times": "2", "rev-vdW-DF2": [0.09, 0.1, 11.9, 12.1, 12.3], "r²SCAN+rVV10": [0.13, 0.13, 11.4, 11.7, 12.0], "optB88-vdW": [0.1, 0.1, 11.8, 12.0, 12.2], "RPBE": [0.14, 0.14, 11.3, 11.6, 11.9], "log10_prefactor": 13.0}, {"step": "SiH2* → SiH* + H*", "times": "2", "rev-vdW-DF2": [0.23, 0.23, 10.7, 11.2, 11.5], "r²SCAN+rVV10": [0.19, 0.19, 11.1, 11.5, 11.8], "optB88-vdW": [0.29, 0.29, 10.1, 10.6, 11.1], "RPBE": [0.28, 0.28, 10.1, 10.7, 11.1], "log10_prefactor": 13.2}, {"step": "SiH* → Si* + H*", "times": "2", "rev-vdW-DF2": [0.02, 0.29, 10.3, 10.8, 11.1], "r²SCAN+rVV10": [0.04, 0.39, 9.2, 9.9, 10.3], "optB88-vdW": [0.14, 0.35, 9.6, 10.2, 10.6], "RPBE": [0.16, 0.37, 9.5, 10.1, 10.5], "log10_prefactor": 13.3}, {"step": "2 H* → H2*", "times": "4", "values": "as above"}, {"step": "H2* → H2(g)", "times": "4", "values": "as above"}, {"step": "2 N* → N2*", "rev-vdW-DF2": [0.1, 1.23, -0.1, 2.2, 3.8], "r²SCAN+rVV10": [0.01, 1.28, -0.7, 1.7, 3.4], "optB88-vdW": [0.12, 1.29, -0.7, 1.7, 3.4], "RPBE": [-0.29, 1.35, -1.4, 1.1, 2.9], "log10_prefactor": 13.0}, {"step": "N2* → N2(g)", "rev-vdW-DF2": [0.64, 0.64, 9.3, 10.3, 11.0], "r²SCAN+rVV10": [0.63, 0.63, 9.4, 10.4, 11.1], "optB88-vdW": [0.64, 0.64, 9.3, 10.3, 11.0], "RPBE": [0.2, 0.2, 13.0, 13.1, 13.1], "log10_prefactor": 15.9}]}]}, "competing_reactions": {"fastest_steps_of_each_reactant_and_ligand": {"Mo((CH3)3CN)2(N(CH3)2)2*": [{"step": "Mo((CH3)3CN)2(N(CH3)2)2* → Mo((CH3)3CN)2(CH3NCH2)(N(CH3)2)* + H*", "rev-vdW-DF2": [0.41, 0.92, 4.3, 5.9, 6.9], "r²SCAN+rVV10": [0.53, 1.04, 3.0, 4.7, 6.0], "optB88-vdW": [0.48, 0.99, 3.5, 5.2, 6.4], "RPBE": [0.16, 0.63, 7.3, 8.3, 9.1], "log10_prefactor": 13.9}, {"step": "Mo((CH3)3CN)2(N(CH3)2)2* → Mo((CH3)3CN)2(N(CH3)2)* + N(CH3)2*", "values": "as above"}, {"step": "Mo((CH3)3CN)2(N(CH3)2)2* + H* → Mo((CH3)3CN)2(N(CH3)2)* + HN(CH3)2*", "rev-vdW-DF2": [-0.86, 1.26, 1.4, 3.7, 5.3], "r²SCAN+rVV10": [-0.92, 1.41, -0.2, 2.4, 4.2], "optB88-vdW": [-0.86, 1.3, 1.0, 3.3, 5.0], "RPBE": [-1.69, 0.8, 6.3, 7.7, 8.8], "log10_prefactor": 14.8}, {"step": "Mo((CH3)3CN)2(N(CH3)2)2* → Mo((CH3)3CN)2(N(CH3)2)2(g)", "rev-vdW-DF2": [3.22, 3.22, -9.7, -3.8, 0.3], "r²SCAN+rVV10": [3.54, 3.54, -13.0, -6.6, -2.1], "optB88-vdW": [3.31, 3.31, -10.6, -4.6, -0.4], "RPBE": [-0.46, 0.0, 13.0, 13.1, 13.1], "log10_prefactor": 24.5}], "SiH4*": [{"step": "SiH4* → SiH3* + H*", "values": "as above"}, {"step": "SiH4* → SiH4(g)", "rev-vdW-DF2": [1.39, 1.39, 2.0, 4.5, 6.2], "r²SCAN+rVV10": [1.52, 1.52, 0.7, 3.4, 5.3], "optB88-vdW": [1.25, 1.25, 3.5, 5.7, 7.3], "RPBE": [0.84, 0.84, 8.0, 9.4, 10.4], "log10_prefactor": 16.8}], "(CH3)3CN*": [{"step": "(CH3)3CN* → CH3C(CH2)(CH3)N* + H*", "rev-vdW-DF2": [0.27, 1.34, -0.4, 1.8, 3.4], "r²SCAN+rVV10": [0.25, 1.39, -1.0, 1.4, 3.0], "optB88-vdW": [0.37, 1.42, -1.3, 1.1, 2.8], "RPBE": [0.46, 1.47, -1.8, 0.7, 2.4], "log10_prefactor": 13.6}], "N(CH3)2*": [{"step": "N(CH3)2* → CH3NCH2* + H*", "values": "as above"}]}, "the_precursor_alone": {"about": "One dose and purge of the precursor on the clean face at 400 °C, in rev-vdW-DF2's simulation.", "gases_given_off_less_taken_up_per_nm2": {"H2(g)": 290, "CH3C(CH2)CH3(g)": 190, "HCN(g)": 140, "CH3NCH2(g)": 120, "Mo((CH3)3CN)2(N(CH3)2)2(g)": -94, "N2(g)": 59, "CH3CCH(g)": 0.0078}, "left_on_each_nm2": {"C2*": 1.5, "N*": 0.71, "C*": 0.075}, "one_of_its_routes": "Mo((CH3)3CN)2(N(CH3)2)2(g) → Mo(s) + 2 CH3C(CH2)CH3(g) + 2 CH3NCH2(g) + 2 H2(g) + N2(g)", "steps": [{"step": "Mo((CH3)3CN)2(N(CH3)2)2(g) → Mo((CH3)3CN)2(N(CH3)2)2*", "values": "as above"}, {"step": "Mo((CH3)3CN)2(N(CH3)2)2* → Mo((CH3)3CN)2(CH3NCH2)(N(CH3)2)* + H*", "values": "as above"}, {"step": "Mo((CH3)3CN)2(CH3NCH2)(N(CH3)2)* → Mo((CH3)3CN)2(N(CH3)2)* + CH3NCH2*", "rev-vdW-DF2": [-0.69, 0.36, 9.4, 10.1, 10.5], "r²SCAN+rVV10": [-0.8, 0.38, 9.2, 9.9, 10.4], "optB88-vdW": [-0.61, 0.37, 9.4, 10.0, 10.5], "RPBE": [-0.89, 0.3, 10.1, 10.7, 11.0], "log10_prefactor": 13.3}, {"step": "Mo((CH3)3CN)2(N(CH3)2)* → Mo((CH3)3CN)2* + N(CH3)2*", "values": "as above"}, {"step": "Mo((CH3)3CN)2* → Mo(CH3C(CH2)(CH3)N)((CH3)3CN)* + H*", "values": "as above"}, {"step": "Mo(CH3C(CH2)(CH3)N)((CH3)3CN)* → Mo((CH3)3CN)* + CH3C(CH2)(CH3)N*", "values": "as above"}, {"step": "Mo((CH3)3CN)* → Mo(CH3C(CH2)(CH3)N)* + H*", "values": "as above"}, {"step": "Mo(CH3C(CH2)(CH3)N)* → Mo* + CH3C(CH2)(CH3)N*", "values": "as above"}, {"step": "CH3C(CH2)(CH3)N* → CH3C(CH2)CH3* + N*", "times": "2", "values": "as above"}, {"step": "CH3C(CH2)CH3* → CH3C(CH2)CH3(g)", "times": "2", "values": "as above"}, {"step": "N(CH3)2* → CH3NCH2* + H*", "values": "as above"}, {"step": "CH3NCH2* → CH3NCH2(g)", "times": "2", "values": "as above"}, {"step": "2 H* → H2*", "times": "2", "values": "as above"}, {"step": "H2* → H2(g)", "times": "2", "values": "as above"}, {"step": "2 N* → N2*", "values": "as above"}, {"step": "N2* → N2(g)", "values": "as above"}, {"step": "Mo* → Mo(s)", "values": "as above"}]}, "by_thermodynamics": {"about": "Each reactant's most favourable overall reaction by itself or with the film, whatever its rate, among the calculated solids and this network's gases, by rev-vdW-DF2's free energy at 300 °C.", "Mo((CH3)3CN)2(N(CH3)2)2": {"reaction": "27/2 Mo3Si(s) + Mo((CH3)3CN)2(N(CH3)2)2(g) → 7/2 Mo5Si3(s) + Si3N4(s) + 12 Mo2C(s) + 15 H2(g)", "electronic energy, and free energy at 200, 300 and 400 °C with each gas at 1 bar, in eV": {"rev-vdW-DF2": [-3.85, -14.81, -16.38, -17.98], "r²SCAN+rVV10": [-1.85, -12.81, -14.37, -15.98], "optB88-vdW": [-4.35, -15.3, -16.87, -18.48], "RPBE": [0.75, -10.21, -11.78, -13.39]}, "agreement": "The functionals agree on the sign at 300 °C, where they differ by up to 5.09 eV, or 34% of its mean size."}, "SiH4": {"reaction": "5/4 Mo3Si(s) + SiH4(g) → 3/4 Mo5Si3(s) + 2 H2(g)", "electronic energy, and free energy at 200, 300 and 400 °C with each gas at 1 bar, in eV": {"rev-vdW-DF2": [-0.94, -1.47, -1.57, -1.67], "r²SCAN+rVV10": [-0.94, -1.47, -1.57, -1.67], "optB88-vdW": [-0.76, -1.29, -1.38, -1.49], "RPBE": [-0.76, -1.28, -1.38, -1.49]}, "agreement": "The functionals agree on the sign at 300 °C, where they differ by up to 0.19 eV, or 13% of its mean size."}}, "decomposition_in_the_gas": {"method": "Single points in Gaussian bases in our DFT code, on PBE0-D3(BJ) structures, for the single steps that a search with the learned potential OrbMol-v2 found likeliest. Saddles have transition-state theory's rates, and bonds that break without one a ceiling, from rejoining at every collision. The rates are for 10 Pa of the vapour in 100 Pa of N2, and are forward ones alone, so less is lost where the products rejoin. Surfaces, chains and routes of several steps aren't counted, and can be far faster. Against 5 measured rates of silanes' and aluminium alkyls' eliminations at high pressure, the rates were off by a mean factor of 18.1 in ωB97M-V, 19.8 in PBE0-D3(BJ) and 86.0 in r²SCAN-D4. As free-energy barriers, in ωB97M-V, 8 differences between them of over 0.2 eV (0.68 on average) were 29% off, and 100% had the right sign. So ωB97M-V missed our pass mark (tenfold, with differences under 50% off and 85% right in sign). No transition metal's rate was checked, nor the slowing at low pressure. These rates aren't in the simulation.", "Mo((CH3)3CN)2(N(CH3)2)2": {"fastest_at_400_°C": "Mo((CH3)3CN)2(N(CH3)2)2 → Mo(CH3C(CH3)N)((CH3)3CN)(N(CH3)2)2 + CH3", "log10 of a ceiling on the calculated channels' forward rate per second at 200, 300 and 400 °C": {"ωB97M-V": [-6.4, -2.9, 0.1], "PBE0-D3(BJ)": [-5.2, -2.0, 0.5], "r²SCAN-D4": [-5.2, -1.6, 1.5], "ωB97M(2)": [-6.3, -3.0, -0.6]}}, "SiH4": {"fastest_at_400_°C": "SiH4 → SiH2 + H2", "doubts": ["This molecule is one of the check's. At 837 °C and high pressure, ωB97M-V's rate for single molecules is 7.4 times too slow."], "log10 of the calculated channels' forward rate per second at 200, 300 and 400 °C": {"ωB97M-V": [-13.9, -9.4, -6.3], "PBE0-D3(BJ)": [-14.8, -10.2, -6.9], "r²SCAN-D4": [-15.2, -10.5, -7.2], "ωB97M(2)": [-14.9, -10.2, -7.0], "CCSD(T)": [-14.4, -9.8, -6.7]}}}}, "simulated_growth": {"about": "Simulated every 25 °C. Growth is the metal's atoms a nm² in the last cycle, and counts from 0.15. It's unlimited, as in chemical vapour deposition, if it's over 30 or if a dose of the precursor by itself still deposits over a quarter as much after 200 to 1,900 s of it, on the shared steps, which lack any traps or routes that this cycle's add. That deposit may then still be changing, by tenfold or more. What one reactant deposits otherwise is named at about that share, and etching is a net loss of the metal. Such rates assume an endless supply of gas. Self-limited growth needn't be saturated, since the cycle may clear the residues that stop a reactant by itself. A window is where growth is self-limited, the metal's share of the deposit is within 9 at.% of the film's, the precursor doesn't go on depositing with its residues, and no foreign solid is named. One is named only if it's favoured at the end of every dose (in unlimited growth, of the precursor's), among the elements and the incomplete set of compounds, nearly all binary, that were calculated. The face also has to hold over one atom a nm² of each of its foreign elements, even if only in whole ligands, so a solid may be favoured within a window too. Of several, the one that gains most for each of its atoms is named, though another may be more stable. All four functionals put every checked deposition from a halide, a carbonyl or RuO4 too far uphill, by about half of its enthalpy's mean size, so a lack of growth, or etching, may be false even where they agree.", "doubt": "Any metal from the precursor by itself grows at this compound face's rates, though it would soon cover the face, so such growth may be false. The precursor's carbon has no sink in the model's main runs, so any that stays shuts the face, and limits the growth by assumption. A lack of deposition by the precursor alone, or a window's upper end, is therefore no sign that it's stable. In the other limit, if its carbon can also become graphite with no barrier, which may be too easy, the precursor alone first goes on depositing at 250 °C in rev-vdW-DF2. Only bare C atoms and chains become graphite, so any other fragments can jam the face, and delay that by over 100 K. Near or below the simulated amounts of N*, DFT's layers rebuild the face or react, so their saturation is unsure, and a real face may go on reacting.", "rev-vdW-DF2": {"outcomes": {"50 to 225 °C": "no growth of Mo3Si, with solid Si3N4 favoured", "250 °C": "unlimited growth, off the film's composition, with solid Si3N4 favoured", "275 to 350 °C": "unlimited growth, off the film's composition, with solid Si3N4 favoured; the precursor by itself deposits more if its residues can form MoN", "375 to 425 °C": "unlimited growth, off the film's composition, with solid C favoured; the precursor by itself deposits more if its residues can form MoN", "450 to 650 °C": "unlimited growth, off the film's composition, with solid C favoured; the precursor by itself deposits more if its residues can form MoC"}, "°C": [100, 150, 200, 250, 300, 350, 400], "Mo in a cycle": [0, 0, 0.0055, 0.2, 0.74, 3.3, 87], "Si in a cycle": [0, 0, 0.011, 0.39, 1.5, 6.6, 170], "Mo from the precursor alone, with no sink for its carbon": [0.03, 0, 0, 0.087, 0.64, 5.3, 88], "the same if its residues can form solids": [0.019, 0, 0, 0.0056, 1.9, 18, 150], "Mo from the precursor alone, if its residues can form solids, and its carbon graphite, with no barrier": [0.024, 0, 0, 0.22, 4.8, 51, 450], "still_changing_in_the_last_cycle": "75 °C", "earlier_cycles_that_did_grow_where_the_last_doesn't,_if_ten_or_more": {"75 °C": 10}, "C left in broken ligands by its first dose": [3.0, 4.0, 3.4, 5.2, 6.1, 5.1, 3.0], "at_225_°C_where_the_cycles_give_no_growth": {"left_on_each_nm2": {"Si*": 18, "N*": 12, "C2*": 2.0}, "most_limiting_step": "2 N* → N2*, in the dose and purge of SiH4. Its barrier on the bare face is 1.23 eV. Made ten times faster both ways, it raises the growth a few cycles later from 0.037 to 0.26, the most of 25 tried that pile up no residue. Over the last 20 of 200 more cycles the mean growth is 0.17 with that haste, and 0.042 without."}}, "r²SCAN+rVV10": {"outcomes": {"50 to 325 °C": "no growth of Mo3Si, with solid Si3N4 favoured", "350 to 500 °C": "unlimited growth, off the film's composition, with solid Si3N4 favoured; the precursor by itself deposits more if its residues can form MoN", "525 to 550 °C": "unlimited growth, off the film's composition, with solid C favoured; the precursor by itself deposits more if its residues can form MoN", "575 to 650 °C": "unlimited growth, off the film's composition, with solid C favoured; the precursor by itself deposits more if its residues can form MoC"}, "°C": [100, 150, 200, 250, 300, 350, 400], "Mo in a cycle": [0.0078, 0, 0, 0, 0.021, 0.35, 1.0], "Si in a cycle": [0.016, 0, 0, 0, 0.042, 0.71, 2.0], "Mo from the precursor alone, with no sink for its carbon": [0.026, 0, 0, 0, 0, 0.18, 1.1], "the same if its residues can form solids": [0.027, 0, 0, 0, 0, 0.33, 2.8], "Mo from the precursor alone, if its residues can form solids, and its carbon graphite, with no barrier": [0.027, 0, 0, 0, 0, 0.4, 5.1], "still_changing_in_the_last_cycle": "100 °C", "C left in broken ligands by its first dose": [6.0, 1.4, 1.2, 2.8, 4.7, 5.9, 6.3], "at_325_°C_where_the_cycles_give_no_growth": {"left_on_each_nm2": {"Si*": 18, "N*": 13, "C2*": 1.9}, "most_limiting_step": "2 N* → N2*, in the dose and purge of SiH4. Its barrier on the bare face is 1.28 eV. Made ten times faster both ways, it raises the growth a few cycles later from 0.11 to 0.54, the most of 26 tried that pile up no residue. Over the last 20 of 200 more cycles the mean growth is 0.33 with that haste, and 0.13 without."}}, "optB88-vdW": {"outcomes": {"50 to 250 °C": "no growth of Mo3Si, with solid Si3N4 favoured", "275 °C": "unlimited growth, off the film's composition, with solid Si3N4 favoured", "300 to 500 °C": "unlimited growth, off the film's composition, with solid Si3N4 favoured; the precursor by itself deposits more if its residues can form MoN", "525 to 575 °C": "unlimited growth, off the film's composition, with solid C favoured; the precursor by itself deposits more if its residues can form MoN", "600 to 650 °C": "unlimited growth, off the film's composition, with solid C favoured"}, "°C": [100, 150, 200, 250, 300, 350, 400], "Mo in a cycle": [0, 0, 0, 0.031, 0.73, 5.3, 23], "Si in a cycle": [0, 0, 0, 0.061, 1.4, 11, 46], "Mo from the precursor alone, with no sink for its carbon": [0.022, 0, 0, 0.0095, 0.26, 2.7, 22], "the same if its residues can form solids": [0.019, 0, 0, 0, 0.51, 5.6, 41], "Mo from the precursor alone, if its residues can form solids, and its carbon graphite, with no barrier": [0.026, 0, 0, 0.021, 0.53, 8.1, 57], "earlier_cycles_that_did_grow_where_the_last_doesn't,_if_ten_or_more": {"100 °C": 11}, "C left in broken ligands by its first dose": [0.86, 2.9, 0.43, 1.2, 2.9, 3.9, 1.0], "at_250_°C_where_the_cycles_give_no_growth": {"left_on_each_nm2": {"Si*": 17, "N*": 16, "C2*": 0.48}, "most_limiting_step": "2 N* → N2*, in the dose and purge of SiH4. Its barrier on the bare face is 1.29 eV. Made ten times faster both ways, it raises the growth a few cycles later from 0.031 to 0.24, the most of 26 tried that pile up no residue. Over the last 20 of 200 more cycles the mean growth is 0.23 with that haste, and 0.031 without."}}, "RPBE": {"outcomes": {"50 to 650 °C": "no growth of Mo3Si"}, "°C": [100, 150, 200, 250, 300, 350, 400], "Mo in a cycle": [0, 0, 0, 0, 0, 0, 0], "Si in a cycle": [0, 0, 0, 0, 0, 0, 0], "Mo from the precursor alone, with no sink for its carbon": [0, 0, 0, 0, 0, 0, 0], "Mo from the precursor alone, if its residues can form solids, and its carbon graphite, with no barrier": [0, 0, 0, 0, 0, 0, 0], "C left in broken ligands by its first dose": [0, 0, 0, 0, 0, 0, 0], "at_400_°C_where_the_cycles_give_no_growth": {"left_on_each_nm2": {"Si*": 16}}}, "rev-vdW-DF2, if every adsorbate crowds every other": {"50 to 225 °C": "no growth of Mo3Si, with solid Si3N4 favoured", "250 to 500 °C": "no growth of Mo3Si; the precursor by itself deposits more if its residues can form MoN", "525 to 600 °C": "no growth of Mo3Si; the precursor by itself deposits more if its residues can form MoC", "625 to 650 °C": "no growth of Mo3Si"}}, "one_simulated_cycle": {"about": "Cycle 100 of rev-vdW-DF2's simulation at 250 °C, on each nm². Only the largest amounts are given.", "doses": [{"dose": "Mo((CH3)3CN)2(N(CH3)2)2", "gases_given_off_less_taken_up": {"H2(g)": 0.45, "CH3C(CH2)CH3(g)": 0.39, "CH3NCH2(g)": 0.36, "Mo((CH3)3CN)2(N(CH3)2)2(g)": -0.2, "N2(g)": 0.06, "HCN(g)": 0.05}, "left_after_its_purge": {"Si*": 17, "N*": 12, "C2*": 2.1}, "change_in_solids": {"MoSi2(s)": 0.2}}, {"dose": "SiH4", "gases_given_off_less_taken_up": {"H2(g)": 0.78, "SiH4(g)": -0.39, "N2(g)": 0.12, "HCN(g)": 0.02}, "left_after_its_purge": {"Si*": 18, "N*": 12, "C2*": 2.1}, "change_in_solids": {}}]}, "simulated_window_up_to_400_°C": {"rev-vdW-DF2": "none", "r²SCAN+rVV10": "none", "optB88-vdW": "none", "RPBE": "none", "agreement": "No functional has one.", "rev-vdW-DF2, if every adsorbate crowds every other": "none"}}